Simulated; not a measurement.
{"film": "Co", "face": "Co(0001)", "precursor": "CoH(PF3)4", "co_reactants": ["O2", "NH3"], "about": "A calculated cycle of thermal atomic layer deposition (ALD), in growth on one face of the film itself, so it says nothing of nucleation on another material. Its values are calculated, and use a measurement only where they say so. The precursor and the process may never have been tried, and volatility wasn't calculated. * marks an adsorbed species, (g) a gas and (s) a solid. Formulas show which atoms are joined, and no multiple bonds.", "caveat": "In rev-vdW-DF2's tests of this slab with Cl, CO and an adatom, a finer k-mesh than the energies' moved an energy of adsorption by up to 0.02 eV (1.2%), a wider cell (where the site was the same) by 0.01 eV (0.7%), and more held layers by 0.02 eV (0.9%), where the percentages are of those energies' mean size. r²SCAN+rVV10 makes the clean slab a stronger magnet than rev-vdW-DF2 does (1.80 μB an atom against 1.67), and can stand apart on it: counted from CH₄ and H₂, it puts a C atom 0.67 eV higher, against at most 0.13 on the pure metals without spin.", "series": ["Thermal ALD on Co(0001) with O2 and then NH3, in which the metal's precursor changes", "Thermal ALD on Co(0001) from CoH(PF3)4, in which the co-reactant changes", "Thermal ALD from CoH(PF3)4 and O2 and then NH3, in which the film or its face changes"], "conditions": "CoH(PF3)4 at 10 Pa for 2 s, then O2 at 100 Pa for 10 s, then NH3 at 100 Pa for 10 s, each followed by 5 s in vacuum.", "method": {"slab": "The slab was cut from the crystal at rev-vdW-DF2's lattice (a = 2.478, c = 4.003 Å), and is 6.0 Å thick, with its lowest 50% of atoms held. It's a magnet in rev-vdW-DF2, with up to 1.7 μB on an atom, and the learned potentials that proposed its structures take no spin.", "dft": "Plane-wave PAW DFT in our DFT code. Each adsorbed fragment and each step was calculated alone on a slab about 11 to 14 Å wide. Learned potentials proposed poses and paths, and rev-vdW-DF2 gave the structures and the adsorbates' harmonic vibrations. r²SCAN+rVV10, optB88-vdW and RPBE are single points on those. optB88-vdW is close kin to rev-vdW-DF2, so their agreement shows little. RPBE has no dispersion, and can leave a molecule unbound on those structures, which acts as a false barrier to its landing, so its kinetics means little for bulky precursors.", "network": "The steps were listed by rule: the loss of each ligand, the scissions of small fragments, chosen transfers of H and of ligands, and the ways to volatile products. A step outside that list may be faster. A metal complex or silane that any of our cycles doses is taken only in the pose in which it lands, even where a step makes it on the face. Some have a form that is lower by 0.2 to about 2 eV, so such a step can be far too slow.", "rates": "Harmonic transition-state theory, on the adsorbates' own modes less a saddle's lowest, with those under 50 cm⁻¹ raised to that, and ideal gases with their full entropy. There's no tunnelling, and equivalent paths count once. Diffusion and a molecule's landing in its adsorbed state are assumed to have no barrier. An atom joins or leaves a solid, with no barrier, as a bare adatom. On a flat face a lone one usually lies well above the solid, so the last ligand may leave more easily at a real step or island. A metal atom can also do so with one of the face's O, as at a kink, and in a further run with one halogen. Either can give etching, which may or may not be real. Where DFT's layers of a compound film's own elements, or of Al or Zn, gather into islands, atoms also pass straight between those and the solids, which can speed etching as well as growth, though a step's values are a lone adatom's. Other atoms first have to leave theirs.", "simulation": "Our own mean-field rate equations, with 15 sites a nm² and nothing fitted to measurements, ran from the clean face for up to 100 cycles. Residues can go on building up for thousands, so even a growth that isn't marked as still changing may later fall, or stop. By-products never return, one with a metal, Si or B but no C or H leaves no faster than its vapour pressure in that functional allows (where it isn't also a reactant, and the calculated solids and 100 Pa of O2 can make it up; RPBE's is often many powers of ten above the others', and can give false etching), and the face keeps its structure. In a cycle, residues stay on top and block the face, and a solid that their chemical potentials favour is only noted. The precursor was also run by itself, on the steps that all its cycles on this face share, and once more with its metal's carbides, nitrides, oxides and phosphides free to grow and one atomic layer of the film within reach. Any carbon of its own can also become graphite, with no barrier, in a third such run, and in no other. In those three its own O, and its N except on a nitride, are crowded as its other fragments are. No other solid has a surface of its own, so the model can miss the growth of an oxide that ends a real window. The cycles ended sooner only where they repeated exactly, or were very slow to integrate. Any others are marked as still changing if their deposit varied by over 5% plus 0.005 atoms a nm² in the last 30, unless they swing. A swing's mean can depend on the time steps. Bare foreign adatoms that are under 1e-20 a site name no solid, unless the face also holds islands of them, or bare carbon chains.", "crowding": "A fragment's binding weakens as in DFT's layers of it, or of one with the same two or more atoms other than H, and steeply beyond the densest, which a small cell can make too sharp for a large ligand. Any other, and NH3, is raised by the layer's spreading pressure times its van der Waals footprint, and if it's volatile by at most its binding. Any attraction in DFT's layers is left out, unless single atoms gather into islands. A gas with a calculated vapour pressure counts as volatile above 1e-4 Pa, a sharp switch that can itself start or stop the growth. Only this cycle's own layers lend their curves, so another cycle on this face may crowd the same fragment differently. A molecule that may lie on top of the layer takes almost no room, so one that evaporates slowly can pile up past a layer. A metal complex's saddle is raised as its reactants are, and any other by the mean of its two sides. There are no hydrogen bonds between unlike species, so NH3 and H2O are hindered too much. In 5678 of our rev-vdW-DF2 calculations of a fragment or a saddle in a layer of another, made after this rule was chosen, the mean rise was 0.52 eV, and 0.80 eV by this rule, whose mean error was 0.50 eV (77% of the rises' mean size). 40% of those layers were of O, CO, Cl or F, and 75% on pure metals. A full layer can jam, since a step's products need their whole size in it, which can give a false lack of growth. Growth can be very sensitive to those sizes: making one residue 7% smaller cut one cycle's a hundredfold, and giving fragments that differ only in H their own sizes, in place of one, moved some onsets by over 200 K, in several functionals alike. The model also assumes that H crowds only H, that bare metal atoms crowd only each other, that a co-reactant's own O, N, halogen, Si, B, Al or Zn species crowd only each other (but for O beside a halide or oxide precursor), and that all the rest crowd each other. In DFT's layers those groups do crowd each other. The assumption stands in for a real layer's defects and for reactions on top of it, so the groups' amounts can add up to more than a real face holds. One further run has a single group."}, "checks_against_measurements": ["This model missed our pass mark against published processes (70% of each outcome right, and temperatures within 50 K, better than guessing their median and 75% in order). So did an earlier version, whose cases guided its changes. It ran at its own doses, on flat faces, and is fitted to no case, but wasn't built blind to any. Growth counted, self-limited or not, at any temperature that the paper tried, unless one foreign solid stayed favoured. The figures are rev-vdW-DF2's. Its new cases are too few for a pass. Of 6 processes that grew the metal, it grew it in 3, but all of those are just old cases with one more dose. In 6 that grew an oxide or a nitride, it grew no metal, but nothing else either. For 7 precursors, its temperatures of decomposition were a mean 219 K from the published ones (42% of the absolute temperature; +162 K with its sign), or 120 K (23%; +40 K) if their carbon can become graphite, against 85 K for guessing their median. Many of the published ones are only upper bounds, and one is disputed. On the old cases, which are no test of the changes, it grew the metal in 19 of the 24 that did (RPBE in 4, and rev-vdW-DF2 in 2 if every adsorbate crowds every other), and wrongly in 3 of the 11 that didn't. It was off by 78 K (16%; +58 K) in 18 lowest reported temperatures of growth, against 47 K for guessing, and by 267 K (50%; +255 K) in 8 of decomposition, or 126 K (24%; +37 K) with graphite, against 86 K. Temperatures outside 50 to 650 °C count as those ends, and without graphite 9 of the 15 precursors didn't decompose below 650 °C. Most of the processes that grew the metal burn the ligands of Ru, Rh or Ir, and none confirms the model's growth from a chloride, or of a silicide or an aluminide.", "The model also missed our pass mark on published processes for Co, Cu, Ni, Pt, W and four nitrides, with no silicide or aluminide among them. They were listed beforehand, but the model was then changed after runs on closely related cycles, and a few weren't calculated. In rev-vdW-DF2 it grew the metal in 13 of 15 that did (7 if every adsorbate crowds every other, and 4 in RPBE), though two of those were only a Cu precursor's own decomposition. The count stayed at 13 until more of nitrogen's steps were added, which made it 14, but that came after these results had been seen, so the gain is no test. It grew the metal in just 2 of 12 more that had been set aside as poorer tests. It grew a conducting nitride in 2 of 10 that did, and only from 450 °C. Of 28 that gave an oxide, another nitride or nothing, it wrongly grew the conductor in 11 (4 with that crowding), and nothing in 14. With O₂ or O₃ as the only co-reactant, all 12 processes of Co, Cu, Ni and W really gave oxides, but it gave the metal in 7. It was off by a mean 122 K (23% of the absolute temperature; +89 K with its sign) in 11 lowest reported temperatures of growth, most of all on the nitrides, against 79 K for guessing their median. In 11 temperatures of decomposition, many only bounds and none on Cu or Ni, it was off by 264 K (51%; +264 K), or 135 K (26%; +84 K) with graphite, against 66 K. Those figures count as 650 °C the 2 that didn't grow below that, and the 7 that didn't decompose (1 with graphite).", "Against the tabulated enthalpies of 26 whole reactions of 12 precursors (halides, carbonyls and RuO₄), for each molecule of precursor, the mean absolute error was 1.57 eV (47% of the mean size) in rev-vdW-DF2, 1.59 (47%) in r²SCAN+rVV10, 1.94 (57%) in optB88-vdW and 1.76 (52%) in RPBE. Every one was too far uphill in every method, so the methods' spread doesn't show this error. VASP repeated three of them in all but RPBE, and was a further 0.05 to 0.36 eV uphill (2% to 13% of the error). In rev-vdW-DF2, 93 differences between them of over 0.3 eV (5.1 on average) were 15% off, and 95% had the right sign. So rev-vdW-DF2 missed our pass mark (0.5 eV and 15%). For 3 that burn two precursors' ligands, the mean absolute error was 5.53 eV (8.9% of the mean size) in rev-vdW-DF2, 4.46 (7.1%) in r²SCAN+rVV10, 5.67 (9.1%) in optB88-vdW and 4.88 (7.8%) in RPBE. So rev-vdW-DF2 missed our pass mark (the same).", "Against 15 barriers of small molecules on Ru, Rh, Ir and NiAl, derived from measurements (three are those of functionals that match molecular beams, one of them RPBE), the mean absolute error was 0.41 eV (46% of the mean size) in rev-vdW-DF2, 0.50 (55%) in r²SCAN+rVV10, 0.35 (39%) in optB88-vdW and 0.16 (18%) in RPBE. On average rev-vdW-DF2 put the 7 from the gas 0.56 eV (77%) too low, the 5 splittings on the surface 0.29 eV (31%) too low and the 3 recombinations 0.28 eV (22%) too high. In rev-vdW-DF2, 29 differences between them of over 0.2 eV (0.87 on average) were 58% off, and 86% had the right sign. So rev-vdW-DF2 missed our pass mark (0.2 eV and 25%, with differences under 50% off and 85% right in sign). RPBE met it. Trends between faces are barely tested. No measured case had a halogen, a precursor or a large ligand, or was on Mo or a silicide.", "Against 9 binding energies of H, O and small molecules on Ru, Rh and Ir, derived from measurements, the mean absolute error was 0.33 eV (29% of the mean size) in rev-vdW-DF2, 0.49 (43%) in r²SCAN+rVV10, 0.33 (29%) in optB88-vdW and 0.29 (25%) in RPBE. In rev-vdW-DF2, all of them were too strong. RPBE's error is mostly that of NH₃ and two alkanes, which it binds too weakly or not at all. In rev-vdW-DF2, 7 differences between them of over 0.2 eV (0.61 on average) were 25% off, and 100% had the right sign. So rev-vdW-DF2 missed our pass mark (0.2 eV and 25%, with differences under 50% off and 85% right in sign). Trends between faces are barely tested. No measured case had a halogen, a precursor or a large ligand, or was on Mo or a compound."], "this_network": {"fragments": 42, "steps": {"with a saddle": 54, "with no saddle on their lowest proposed path": 3, "with an estimated top": 2, "dropped, since a fragment of theirs falls apart by itself": 2}, "layers": 11}, "how_steps_are_given": "Each functional's list is the reaction energy and the barrier (electronic, in eV), and log10 of the rate constant per second at 200, 300 and 400 °C. All are for the bare face, and count from reactants that lie apart, so crowding changes them. A rate is the constant times each reactant's coverage, and a landing's is for one site at its dose's pressure. The bonds and the prefactor are rev-vdW-DF2's, and the prefactor goes with the electronic barrier at 300 °C. The lists of fastest steps rank only scissions, chosen transfers and desorption, and not additions or most other reverse steps, which may be faster.", "cycle": {"simulation": "rev-vdW-DF2's at 125 °C", "outcome": "unlimited growth, with solid Co3O4 favoured", "its last cycle's balance for each Co atom, to two figures, without traces but with side reactions, which an endless supply of gas can make huge": "CoH(PF3)4(g) + 2 O2(g) → Co(s) + 4 POF3(g) + 0.42 H2(g) + 0.057 H2O(g) + 0.051 HF(g)", "route": "One closed route along that cycle's net flows, for one unit of Co. Others run beside it, so its net reaction needn't be the balance. On balance this route takes up no NH3.", "net": {"reaction": "CoH(PF3)4(g) + 2 O2(g) → Co(s) + 4 POF3(g) + 1/2 H2(g)", "electronic energy, and free energy at 200, 300 and 400 °C with each gas at 1 bar, in eV": {"rev-vdW-DF2": [-8.99, -9.85, -10.03, -10.19], "r²SCAN+rVV10": [-9.66, -10.53, -10.7, -10.87], "optB88-vdW": [-9.01, -9.88, -10.05, -10.21], "RPBE": [-8.86, -9.73, -9.9, -10.06]}, "agreement": "The functionals agree on the sign at 300 °C, where they differ by up to 0.80 eV, or 8% of its mean size.", "by_other_methods": {"about": "Enthalpy at 298 K, partly from measurement. The gases and the solid's free atoms are in each method, in Gaussians, with rev-vdW-DF2's vibrations. The atoms condense by their elements' measured enthalpies of sublimation (CRC Handbook, 2000), and a compound forms from its elements in rev-vdW-DF2. It has no spin–orbit coupling, whose lowering of a heavy atom would put deposition further downhill. No rate or simulation uses it. Against the tabulated enthalpies of 12 reductions of gaseous halides and oxides by H₂, the mean absolute error was 0.46 eV (20% of the mean size) in ωB97M-V, 0.55 (23%) in ωB97M(2) and 0.35 (15%) in CCSD(T). So ωB97M-V missed our pass mark (0.5 eV and 15%). On the 26 reactions by which the slabs' methods were checked, the mean absolute error was 0.72 eV (21% of the mean size) in ωB97M-V, 0.85 (25%) in ωB97M(2) and 0.32 (9.4%) in CCSD(T). On the 3 that burn ligands, the mean absolute error was 1.68 eV (2.7% of the mean size) in ωB97M-V, 1.68 (2.7%) in ωB97M(2) and 0.32 (2.1%) in CCSD(T) (on the 1 that gave a value). No scored case had Rh or Ir. The double hybrid ωB97M(2) can break down on Ni and Co complexes: it gives 4.0 eV for Ni(CO)4 → Ni + 4 CO, over twice CCSD(T)'s 1.9. No scored case had Co.", "enthalpy_at_25_°C_eV": {"ωB97M-V": -10.75, "ωB97M(2)": -7.76}}}, "doses": [{"dose": "CoH(PF3)4", "sum": "CoH(PF3)4(g) + 4 O* → Co(s) + 4 POF3(g) + 1/2 H2(g)", "steps": [{"step": "CoH(PF3)4(g) → CoH(PF3)4*", "rev-vdW-DF2": [-0.56, 0.0, 3.6, 3.5, 3.0], "r²SCAN+rVV10": [-0.76, 0.0, 3.6, 3.6, 3.5], "optB88-vdW": [-0.78, 0.0, 3.6, 3.6, 3.5], "RPBE": [0.36, 0.36, -5.4, -4.5, -3.8]}, {"step": "CoH(PF3)4* → Co(PF3)4* + H*, with no saddle by assumption", "note": "Many starts of CoH(PF3)4* fell apart as they relaxed on the learned potential PET-MAD, so the simulation lets it split and rejoin with no saddle, beside any path that has one. DFT didn't test that.", "reaction_energy_eV": {"rev-vdW-DF2": -0.72, "r²SCAN+rVV10": -1.08, "optB88-vdW": -0.59, "RPBE": 0.84}}, {"step": "Co(PF3)4* → Co(PF3)3* + PF3*", "rev-vdW-DF2": [-1.74, 0.55, 7.6, 8.5, 9.2], "r²SCAN+rVV10": [-1.83, 0.74, 5.5, 6.9, 7.8], "optB88-vdW": [-1.69, 0.6, 7.0, 8.1, 8.9], "RPBE": [-1.85, 0.78, 5.1, 6.5, 7.5], "bonds_at_the_saddle": "Co–P 2.83 Å", "log10_prefactor": 13.3}, {"step": "Co(PF3)3* → Co(PF3)2* + PF3*", "rev-vdW-DF2": [-0.19, 0.36, 8.6, 9.3, 9.7], "r²SCAN+rVV10": [-0.03, 0.42, 7.9, 8.7, 9.3], "optB88-vdW": [-0.18, 0.38, 8.4, 9.1, 9.6], "RPBE": [-0.28, 0.47, 7.5, 8.3, 8.9], "bonds_at_the_saddle": "Co–F 2.64 Å", "log10_prefactor": 12.5}, {"step": "Co(PF3)2* → Co(PF3)* + PF3*", "note": "In DFT further bonds parted beyond its top.", "rev-vdW-DF2": [-0.12, 0.19, 10.9, 11.2, 11.4], "r²SCAN+rVV10": [-0.13, 0.14, 11.4, 11.6, 11.8], "optB88-vdW": [-0.1, 0.22, 10.6, 10.9, 11.2], "RPBE": [-0.32, 0.16, 11.1, 11.4, 11.6], "bonds_at_the_saddle": "Co–P 2.86 Å", "log10_prefactor": 12.8}, {"step": "Co(PF3)* → Co* + PF3*", "note": "Its lowest proposed path had no saddle. Any further barrier is the height of a pose on that path over the lowest one.", "rev-vdW-DF2": [-0.09, 0.0, 12.6, 12.5, 12.5], "r²SCAN+rVV10": [-0.09, 0.0, 12.4, 12.4, 12.3], "optB88-vdW": [-0.09, 0.0, 12.7, 12.6, 12.5], "RPBE": [-0.2, 0.0, 13.0, 12.9, 12.8], "log10_prefactor": 12.5}, {"step": "PF3* + O* → POF3*", "times": "4", "note": "Its lowest proposed path had no saddle. Any further barrier is the height of a pose on that path over the lowest one.", "rev-vdW-DF2": [1.16, 1.16, 1.2, 3.5, 5.2], "r²SCAN+rVV10": [0.98, 0.98, 3.1, 5.0, 6.5], "optB88-vdW": [1.11, 1.11, 1.7, 4.0, 5.5], "RPBE": [0.74, 0.96, 2.6, 4.4, 5.6], "log10_prefactor": 13.7}, {"step": "POF3* → POF3(g)", "times": "4", "rev-vdW-DF2": [0.33, 0.33, 12.6, 13.0, 13.1], "r²SCAN+rVV10": [0.49, 0.49, 10.9, 11.6, 12.1], "optB88-vdW": [0.4, 0.4, 11.8, 12.4, 12.7], "RPBE": [-0.21, 0.0, 13.0, 13.1, 13.1], "log10_prefactor": 15.9}, {"step": "2 H* → H2*, with no saddle by assumption", "times": "1/2", "note": "Many starts of H2* fell apart as they relaxed on the learned potential PET-MAD, so the simulation lets it split and rejoin with no saddle, beside any path that has one. DFT didn't test that.", "reaction_energy_eV": {"rev-vdW-DF2": 0.81, "r²SCAN+rVV10": 0.94, "optB88-vdW": 0.78, "RPBE": 0.78}}, {"step": "H2* → H2(g)", "times": "1/2", "rev-vdW-DF2": [0.29, 0.29, 11.6, 12.0, 12.3], "r²SCAN+rVV10": [0.34, 0.34, 11.0, 11.6, 11.9], "optB88-vdW": [0.22, 0.22, 12.4, 12.7, 12.9], "RPBE": [0.02, 0.02, 13.0, 13.1, 13.1], "log10_prefactor": 14.6}, {"step": "Co* → Co(s)", "reaction_energy_eV": {"rev-vdW-DF2": -1.03, "r²SCAN+rVV10": -0.95, "optB88-vdW": -0.98, "RPBE": -0.94}}]}, {"dose": "O2", "sum": "2 O2(g) → 4 O*", "steps": [{"step": "O2(g) → O2*", "times": "2", "rev-vdW-DF2": [-0.83, 0.0, 5.2, 5.1, 5.1], "r²SCAN+rVV10": [-0.85, 0.0, 5.2, 5.1, 5.1], "optB88-vdW": [-0.87, 0.0, 5.2, 5.1, 5.1], "RPBE": [-0.15, 0.0, 3.5, 3.3, 3.3]}, {"step": "O2* → 2 O*, with no saddle by assumption", "times": "2", "note": "Many starts of O2* fell apart as they relaxed on the learned potential PET-MAD, so the simulation lets it split and rejoin with no saddle, beside any path that has one. DFT didn't test that.", "reaction_energy_eV": {"rev-vdW-DF2": -4.69, "r²SCAN+rVV10": -4.82, "optB88-vdW": -4.71, "RPBE": -4.36}}]}]}, "competing_reactions": {"fastest_steps_of_each_reactant_and_ligand": {"CoH(PF3)4*": [{"step": "CoH(PF3)4* → Co(PF3)4* + H*, with no saddle by assumption", "values": "as above"}, {"step": "CoH(PF3)4* → CoH(PF3)4(g)", "rev-vdW-DF2": [0.56, 0.56, 12.2, 13.1, 13.1], "r²SCAN+rVV10": [0.76, 0.76, 10.1, 11.3, 12.1], "optB88-vdW": [0.78, 0.78, 9.9, 11.1, 12.0], "RPBE": [-0.36, 0.0, 13.0, 13.1, 13.1], "log10_prefactor": 18.0}, {"step": "CoH(PF3)4* → Co(PF3)4* + H*", "rev-vdW-DF2": [-0.72, 0.32, 10.6, 11.0, 11.3], "r²SCAN+rVV10": [-1.08, 0.26, 11.2, 11.5, 11.8], "optB88-vdW": [-0.59, 0.31, 10.7, 11.1, 11.4], "RPBE": [0.84, 0.99, 3.1, 4.6, 5.7], "bonds_at_the_saddle": "Co–H 1.84 Å", "log10_prefactor": 13.8}], "O2*": [{"step": "O2* → 2 O*", "note": "Its lowest proposed path had no saddle. Any further barrier is the height of a pose on that path over the lowest one.", "rev-vdW-DF2": [-4.69, 0.0, 13.0, 13.1, 13.1], "r²SCAN+rVV10": [-4.82, 0.0, 13.0, 13.1, 13.1], "optB88-vdW": [-4.71, 0.0, 13.0, 13.1, 13.1], "RPBE": [-4.36, 0.0, 13.0, 13.1, 13.1], "log10_prefactor": 13.1}, {"step": "O2* → O2(g)", "rev-vdW-DF2": [0.83, 0.83, 7.4, 8.8, 9.8], "r²SCAN+rVV10": [0.85, 0.85, 7.2, 8.7, 9.7], "optB88-vdW": [0.87, 0.87, 7.0, 8.5, 9.5], "RPBE": [0.15, 0.15, 13.0, 13.1, 13.1], "log10_prefactor": 16.1}], "NH3*": [{"step": "NH3* → NH3(g)", "rev-vdW-DF2": [0.91, 0.91, 6.7, 8.2, 9.2], "r²SCAN+rVV10": [0.98, 0.98, 6.0, 7.6, 8.7], "optB88-vdW": [0.9, 0.9, 6.8, 8.2, 9.2], "RPBE": [0.41, 0.41, 12.1, 12.6, 12.9], "log10_prefactor": 16.2}, {"step": "NH3* + F* → NH2* + HF*", "rev-vdW-DF2": [0.82, 0.83, 4.9, 6.2, 7.2], "r²SCAN+rVV10": [1.14, 1.14, 2.5, 4.3, 5.5], "optB88-vdW": [0.87, 0.87, 4.5, 5.8, 6.8], "RPBE": [0.66, 0.87, 4.5, 5.8, 6.8], "bonds_at_the_saddle": "N–H 1.47 Å, H–F 1.07 Å", "log10_prefactor": 13.5}, {"step": "NH3* + O* → NH2* + OH*", "rev-vdW-DF2": [0.24, 0.91, 4.0, 5.5, 6.6], "r²SCAN+rVV10": [-0.07, 0.7, 6.2, 7.4, 8.2], "optB88-vdW": [0.25, 0.9, 4.1, 5.6, 6.7], "RPBE": [0.37, 0.96, 3.4, 5.1, 6.2], "bonds_at_the_saddle": "N–H 2.04 Å, H–O 1.00 Å", "log10_prefactor": 13.5}, {"step": "NH3* → NH2* + H*", "rev-vdW-DF2": [-0.07, 1.14, 2.2, 4.0, 5.3], "r²SCAN+rVV10": [-0.19, 1.14, 2.2, 4.0, 5.3], "optB88-vdW": [-0.04, 1.2, 1.5, 3.5, 4.8], "RPBE": [0.12, 1.34, 0.1, 2.3, 3.8], "bonds_at_the_saddle": "N–H 1.46 Å", "log10_prefactor": 14.0}], "PF3*": [{"step": "PF3* → PF2* + F*", "rev-vdW-DF2": [0.04, 1.02, 2.2, 4.1, 5.4], "r²SCAN+rVV10": [-0.1, 1.09, 1.4, 3.4, 4.8], "optB88-vdW": [0.06, 1.04, 2.0, 3.9, 5.2], "RPBE": [0.24, 1.2, 0.3, 2.5, 4.0], "bonds_at_the_saddle": "P–F 2.15 Å", "log10_prefactor": 13.0}, {"step": "PF3* → PF3(g)", "rev-vdW-DF2": [1.5, 1.5, 1.5, 4.0, 5.8], "r²SCAN+rVV10": [1.77, 1.77, -1.5, 1.6, 3.8], "optB88-vdW": [1.48, 1.48, 1.6, 4.1, 5.9], "RPBE": [0.85, 0.85, 8.3, 9.7, 10.6], "log10_prefactor": 17.2}]}, "the_precursor_alone": {"about": "One dose and purge of the precursor on the clean face at 400 °C, in rev-vdW-DF2's simulation.", "gases_given_off_less_taken_up_per_nm2": {"PF3(g)": 380, "CoH(PF3)4(g)": -96, "H2(g)": 43, "HF(g)": 9.2}, "left_on_each_nm2": {"P*": 3.2, "F*": 0.34}, "one_of_its_routes": "CoH(PF3)4(g) → Co(s) + 4 PF3(g) + 1/2 H2(g)", "steps": [{"step": "CoH(PF3)4(g) → CoH(PF3)4*", "values": "as above"}, {"step": "CoH(PF3)4* → Co(PF3)4* + H*, with no saddle by assumption", "values": "as above"}, {"step": "Co(PF3)4* → Co(PF3)3* + PF3*", "values": "as above"}, {"step": "Co(PF3)3* → Co(PF3)2* + PF3*", "values": "as above"}, {"step": "Co(PF3)2* → Co(PF3)* + PF3*", "values": "as above"}, {"step": "Co(PF3)* → Co* + PF3*", "values": "as above"}, {"step": "PF3* → PF3(g)", "times": "4", "values": "as above"}, {"step": "2 H* → H2*, with no saddle by assumption", "times": "1/2", "values": "as above"}, {"step": "H2* → H2(g)", "times": "1/2", "values": "as above"}, {"step": "Co* → Co(s)", "values": "as above"}]}, "by_thermodynamics": {"about": "Each reactant's most favourable overall reaction by itself or with the film, whatever its rate, among the calculated solids and this network's gases, by rev-vdW-DF2's free energy at 300 °C.", "CoH(PF3)4": {"reaction": "CoH(PF3)4(g) → 1/3 Co2P(s) + 1/3 Co(s) + 11/3 PF3(g) + HF(g)", "electronic energy, and free energy at 200, 300 and 400 °C with each gas at 1 bar, in eV": {"rev-vdW-DF2": [1.97, -1.01, -1.58, -2.14], "r²SCAN+rVV10": [2.84, -0.13, -0.7, -1.27], "optB88-vdW": [2.02, -0.96, -1.53, -2.09], "RPBE": [1.36, -1.61, -2.18, -2.75]}, "agreement": "The functionals agree on the sign at 300 °C, where they differ by up to 1.48 eV, or 99% of its mean size."}, "O2": {"reaction": "3/2 Co(s) + O2(g) → 1/2 Co3O4(s)", "electronic energy, and free energy at 200, 300 and 400 °C with each gas at 1 bar, in eV": {"rev-vdW-DF2": [-4.09, -3.09, -2.89, -2.7], "r²SCAN+rVV10": [-5.02, -4.02, -3.82, -3.63], "optB88-vdW": [-4.46, -3.46, -3.26, -3.07], "RPBE": [-3.03, -2.03, -1.83, -1.63]}, "agreement": "The functionals agree on the sign at 300 °C, where they differ by up to 1.99 eV, or 67% of its mean size."}, "NH3": {"reaction": "NH3(g) → 3/2 H2(g) + 1/2 N2(g)", "electronic energy, and free energy at 200, 300 and 400 °C with each gas at 1 bar, in eV": {"rev-vdW-DF2": [0.84, -0.01, -0.12, -0.24], "r²SCAN+rVV10": [0.99, 0.14, 0.03, -0.09], "optB88-vdW": [0.77, -0.08, -0.19, -0.31], "RPBE": [0.8, -0.05, -0.16, -0.28]}, "agreement": "The functionals disagree on the sign at 300 °C, where they differ by up to 0.22 eV, or 176% of its mean size."}}, "decomposition_in_the_gas": {"method": "Single points in Gaussian bases in our DFT code, on PBE0-D3(BJ) structures, for the single steps that a search with the learned potential OrbMol-v2 found likeliest. Saddles have transition-state theory's rates, and bonds that break without one a ceiling, from rejoining at every collision. The rates are for 10 Pa of the vapour in 100 Pa of N2, and are forward ones alone, so less is lost where the products rejoin. Surfaces, chains and routes of several steps aren't counted, and can be far faster. Against 5 measured rates of silanes' and aluminium alkyls' eliminations at high pressure, the rates were off by a mean factor of 18.1 in ωB97M-V, 19.8 in PBE0-D3(BJ) and 86.0 in r²SCAN-D4. As free-energy barriers, in ωB97M-V, 8 differences between them of over 0.2 eV (0.68 on average) were 29% off, and 100% had the right sign. So ωB97M-V missed our pass mark (tenfold, with differences under 50% off and 85% right in sign). No transition metal's rate was checked, nor the slowing at low pressure. These rates aren't in the simulation.", "CoH(PF3)4": {"fastest_at_400_°C": "CoH(PF3)4 → CoH(PF3)3 + PF3", "log10 of a ceiling on the calculated channels' forward rate per second at 200, 300 and 400 °C": {"ωB97M-V": [-0.3, 3.3, 5.7], "PBE0-D3(BJ)": [-1.5, 2.3, 5.0], "r²SCAN-D4": [-3.6, 0.6, 3.5], "ωB97M(2)": [-6.0, -1.4, 1.8], "CCSD(T)": [-2.4, 1.6, 4.3]}}, "O2": {"fastest_at_400_°C": "O2 → 2 O", "log10 of a ceiling on the calculated channels' forward rate per second at 200, 300 and 400 °C": {"ωB97M-V": [-48.3, -38.7, -32.0], "PBE0-D3(BJ)": [-49.1, -39.4, -32.5], "r²SCAN-D4": [-51.4, -41.2, -34.1], "ωB97M(2)": [-47.9, -38.4, -31.7], "CCSD(T)": [-45.8, -36.6, -30.2]}}, "NH3": {"fastest_at_400_°C": "NH3 → NH2 + H", "log10 of a ceiling on the calculated channels' forward rate per second at 200, 300 and 400 °C": {"ωB97M-V": [-38.2, -29.6, -23.6], "PBE0-D3(BJ)": [-36.8, -28.6, -22.7], "r²SCAN-D4": [-36.3, -28.1, -22.3], "ωB97M(2)": [-38.4, -29.8, -23.8], "CCSD(T)": [-37.9, -29.4, -23.5]}}}}, "simulated_growth": {"about": "Simulated every 25 °C. Growth is the metal's atoms a nm² in the last cycle, and counts from 0.15. It's unlimited, as in chemical vapour deposition, if it's over 30 or if a dose of the precursor by itself still deposits over a quarter as much after 200 to 1,900 s of it, on the shared steps, which lack any traps or routes that this cycle's add. That deposit may then still be changing, by tenfold or more. What one reactant deposits otherwise is named at about that share, and etching is a net loss of the metal. Such rates assume an endless supply of gas. Self-limited growth needn't be saturated, since the cycle may clear the residues that stop a reactant by itself. A window is where growth is self-limited, the metal's share of the deposit is within 9 at.% of the film's, the precursor doesn't go on depositing with its residues, and no foreign solid is named. One is named only if it's favoured at the end of every dose (in unlimited growth, of the precursor's), among the elements and the incomplete set of compounds, nearly all binary, that were calculated. The face also has to hold over one atom a nm² of each of its foreign elements, even if only in whole ligands, so a solid may be favoured within a window too. Of several, the one that gains most for each of its atoms is named, though another may be more stable. All four functionals put every checked deposition from a halide, a carbonyl or RuO4 too far uphill, by about half of its enthalpy's mean size, so a lack of growth, or etching, may be false even where they agree.", "doubt": "With no Hubbard U, rev-vdW-DF2 forms CoO from its elements with a static energy of -1.58 eV, 32% less in size than r²SCAN+rVV10's -2.33, so it may miss an oxide. CoO leaves as fast as its vapour pressure in the model allows at 650 °C in RPBE. That rate is an upper bound, and the pressure can be several powers of ten off, so any etching, onset or end of growth there is unsure. Growth counts as self-limited at 625 to 650 °C in r²SCAN+rVV10, though it's unlimited at a lower temperature. Only thresholds tell the two apart, so it may still rise in step with the dose. ", "rev-vdW-DF2": {"outcomes": {"50 to 100 °C": "no growth of Co, with solid Co3O4 favoured", "125 to 200 °C": "unlimited growth, with solid Co3O4 favoured", "225 to 525 °C": "no growth of Co, with solid Co3O4 favoured; the precursor by itself deposits more if its residues can form Co2P", "550 to 625 °C": "no growth of Co; the precursor by itself deposits more if its residues can form Co2P", "650 °C": "unlimited growth, with solid Co2P favoured; the precursor by itself deposits more if its residues can form Co2P"}, "°C": [100, 150, 200, 250, 300, 350, 400], "Co in a cycle": [0.11, 0.63, 0.38, 0, 0, 0, 0], "Co from the precursor alone": [1.2, 4.2, 3.6, 1.1, 1.2, 1.3, 1.4], "the same if its residues can form solids": [0.036, 0.59, 2.0, 5.6, 18, 44, 94], "still_changing_in_the_last_cycle": "150 to 225 and 625 to 650 °C", "earlier_cycles_that_did_grow_where_the_last_doesn't,_if_ten_or_more": {"225 °C": 65, "250 °C": 35, "275 °C": 21, "300 °C": 14, "325 °C": 10}, "at_100_°C_where_the_cycles_give_no_growth": {"left_on_each_nm2": {"O*": 19, "PF2O*": 3.2, "F*": 2.8, "PO*": 0.054}, "most_limiting_step": "POF3* → POF3(g), in the dose and purge of CoH(PF3)4. Its barrier on the bare face is 0.33 eV. Made ten times faster both ways, it raises the growth a few cycles later from 0.11 to 0.48, the most of 12 tried that pile up no residue. Over the last 20 of 200 more cycles the mean growth is 0.46 with that haste, and 0.099 without."}}, "r²SCAN+rVV10": {"outcomes": {"50 to 150 °C": "no growth of Co, with solid Co3O4 favoured", "175 to 300 °C": "self-limited growth, with solid Co3O4 favoured", "325 to 375 °C": "unlimited growth, with solid Co3O4 favoured", "400 to 425 °C": "no growth of Co, with solid Co3O4 favoured", "450 °C": "no growth of Co", "475 to 500 °C": "unlimited growth, with solid Co2P favoured", "525 to 600 °C": "unlimited growth, with solid Co2P favoured; the precursor by itself deposits more if its residues can form Co2P", "625 to 650 °C": "self-limited growth; the precursor by itself deposits more if its residues can form Co2P"}, "°C": [100, 150, 200, 250, 300, 350, 400], "Co in a cycle": [0, 0.033, 0.44, 1.1, 1.8, 1.5, 0.096], "Co from the precursor alone": [0.026, 0.028, 0.036, 0.059, 0.29, 1.1, 2.1], "the same if its residues can form solids": [0.021, 0.028, 0.047, 0.07, 0.11, 0.21, 0.94], "still_changing_in_the_last_cycle": "375 to 400 and 450 to 650 °C", "earlier_cycles_that_did_grow_where_the_last_doesn't,_if_ten_or_more": {"400 °C": 80}, "at_150_°C_where_the_cycles_give_no_growth": {"left_on_each_nm2": {"O*": 19, "F*": 4.0, "PF2O*": 2.7, "PO*": 0.44}, "most_limiting_step": "POF3* → POF3(g), in the dose and purge of CoH(PF3)4. Its barrier on the bare face is 0.49 eV. Made ten times faster both ways, it raises the growth a few cycles later from 0.033 to 0.11, the most of 12 tried that pile up no residue. Over the last 20 of 200 more cycles the mean growth is 0.12 with that haste, and 0.033 without."}}, "optB88-vdW": {"outcomes": {"50 to 75 °C": "no growth of Co, with solid Co3O4 favoured", "100 to 125 °C": "unlimited growth, with solid Co3O4 favoured", "150 °C": "unlimited growth", "175 to 200 °C": "unlimited growth, with solid Co2P favoured", "225 to 250 °C": "unlimited growth, with solid Co2P favoured; the precursor by itself deposits more if its residues can form Co2P", "275 to 550 °C": "no growth of Co, with solid Co3O4 favoured; the precursor by itself deposits more if its residues can form Co2P", "575 to 625 °C": "no growth of Co; the precursor by itself deposits more if its residues can form Co2P", "650 °C": "unlimited growth, with solid Co2P favoured; the precursor by itself deposits more if its residues can form Co2P"}, "°C": [100, 150, 200, 250, 300, 350, 400], "Co in a cycle": [0.19, 2.6, 53, 7.8, 0, 0, 0], "Co from the precursor alone": [2.9, 24, 68, 4.2, 3.0, 2.8, 1.5], "the same if its residues can form solids": [0.16, 3.8, 20, 72, 210, 530, 930], "still_changing_in_the_last_cycle": "175 to 275 and 600 to 650 °C", "earlier_cycles_that_did_grow_where_the_last_doesn't,_if_ten_or_more": {"275 °C": 82, "300 °C": 47, "325 °C": 29, "350 °C": 21, "375 °C": 16, "400 °C": 13}, "at_75_°C_where_the_cycles_give_no_growth": {"left_on_each_nm2": {"O*": 19, "PF2O*": 3.1, "F*": 3.1}, "most_limiting_step": "POF3* → POF3(g), in the dose and purge of CoH(PF3)4. Its barrier on the bare face is 0.40 eV. Made ten times faster both ways, it raises the growth a few cycles later from 0.066 to 0.34, the most of 10 tried that pile up no residue. Over the last 20 of 200 more cycles the mean growth is 0.34 with that haste, and 0.066 without."}}, "RPBE": {"outcomes": {"50 to 500 °C": "no growth of Co, with solid Co3O4 favoured", "525 to 650 °C": "no growth of Co"}, "°C": [100, 150, 200, 250, 300, 350, 400], "Co in a cycle": [0, 0, 0, 0, 0, 0, 0], "Co from the precursor alone": [0, 0, 0, 0, 0, 0, 0], "at_400_°C_where_the_cycles_give_no_growth": {"left_on_each_nm2": {"O*": 9.6}}}, "rev-vdW-DF2, if every adsorbate crowds every other": {"50 to 225 °C": "no growth of Co, with solid Co3O4 favoured", "250 to 525 °C": "no growth of Co, with solid Co3O4 favoured; the precursor by itself deposits more if its residues can form Co2P", "550 to 650 °C": "no growth of Co, with solid Co2P favoured; the precursor by itself deposits more if its residues can form Co2P"}}, "one_simulated_cycle": {"about": "Cycle 100 of rev-vdW-DF2's simulation at 125 °C, on each nm². Only the largest amounts are given.", "doses": [{"dose": "CoH(PF3)4", "gases_given_off_less_taken_up": {"POF3(g)": 1.1, "CoH(PF3)4(g)": -0.33, "H2(g)": 0.13, "H2O(g)": 0.017, "O2(g)": 0.016, "HF(g)": 0.012}, "left_after_its_purge": {"O*": 17, "PF2O*": 3.7, "F*": 2.2, "PO*": 0.14}}, {"dose": "O2", "gases_given_off_less_taken_up": {"O2(g)": -0.89, "POF3(g)": 0.12}, "left_after_its_purge": {"O*": 19, "PF2O*": 3.4, "F*": 2.4, "PO*": 0.31}}, {"dose": "NH3", "gases_given_off_less_taken_up": {"O2(g)": 0.2, "POF3(g)": 0.072}, "left_after_its_purge": {"O*": 18, "PF2O*": 3.2, "F*": 2.6, "PO*": 0.41}}], "atoms_still_piling_up_in_each_cycle": {"O": 0.0067, "P": 0.0067}}, "simulated_window_up_to_400_°C": {"rev-vdW-DF2": "none", "r²SCAN+rVV10": "none", "optB88-vdW": "none", "RPBE": "none", "agreement": "No functional has one.", "rev-vdW-DF2, if every adsorbate crowds every other": "none", "self-limited growth, without the window's other conditions": {"rev-vdW-DF2": "none", "r²SCAN+rVV10": "175 to 300 °C", "optB88-vdW": "none", "RPBE": "none"}}}